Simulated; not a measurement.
{"material": "amorphous Ni₄₄Au₃₁B₁₈P₇", "nominal_atomic_percent": {"Au": 31.0, "B": 18.0, "Ni": 44.0, "P": 7.0}, "how_its_cells_were_made": "The learned potential PET-MAD-S 1.6 cooled 6 melts of about 100 atoms (starting temperature 3500 to 3900 K) at 97 to 110 K/ps, with its pressure corrected to DFT's, to 45% of their starting temperature, and then to 300 K in a few ps. VASP, in r²SCAN at one k-point, without spin, then relaxed each glass's atoms and volume at 0 K. So fast a quench leaves more disorder than a real glass has, and the composition may really crystallise or unmix.", "cells": 6, "density": {"method": "The volume that VASP's r²SCAN gave after the learned potential's quench.", "known_error": "Against 31 measured amorphous metals it was 3% high on average, and its root-mean-square error in a change was 9%.", "g_per_cm3": 11.9}, "resistivity": {"method": "Calculated by the Kubo–Greenwood formula, in r²SCAN without spin, by our plane-wave PAW DFT code, at 500 eV on a shifted 3×3×3 mesh. The formula's delta function is broadened to a half-width of 0.1 eV at 1/e of its height. The cells' conductivities are averaged over the axes and then over the cells. The structure is VASP's relaxed one, with no thermal motion, so the temperature enters only by the Fermi function. Spin–orbit coupling, localisation beyond the cell, and a real sample's impurities, voids and surfaces are left out.", "known_error": "It narrowly missed our bar on 93 measured amorphous metals with under 40% of Mn, Fe and Co. It was about 10% low on average, and the root-mean-square error of the logarithm was 26% (32% among films), against 53% for one constant. By a split made afterwards, the 71 that are based on transition metals give 21% against 28%, with 83% of clearly different pairs in the right order, where our bar is 85%. All ten that measure over 300 µΩ cm came out at 0.4 to 0.7 of that. Only one of the 93 held nitrogen, and none was a boride or phosphide of an early transition metal.", "numerical_tests": "In tests on other cells, a 4×4×4 mesh moved seven resistivities by −2 to +7%. In PBEsol, 200 atoms moved three glasses' by about 1%, and raised a better conductor's by 19%. Our own sum on VASP's matrix elements agreed within 3% in three cells, in r²SCAN and PBEsol.", "cautions": ["Some of these results are doubtful; see the notes after them."], "at_300_k_microohm_cm": 142.0, "its_standard_error_over_the_cells": 4.0, "by_cell_microohm_cm": {"1": 149.0, "2": 130.0, "3": 138.0, "4": 136.0, "5": 143.0, "6": 159.0}, "at_other_broadenings_microohm_cm": {"0.05 eV": 148.0, "0.2 eV": 138.0, "0.4 eV": 141.0}, "notes_on_the_results": {"cautions": ["In cells 1 and 3, the program found no broadening at which the conductivity is level at 300 K.", "Among the checked alloys that were calculated at 100 to 200 µΩ cm, one constant did as well as this method (22%), so a small difference from another such alloy may not be real."]}}, "thermal_conductivity": {"method": "The electrons' part is from the same Kubo–Greenwood sums, in r²SCAN without spin, by our plane-wave PAW DFT code. The vibrations' part is by the harmonic theory of Allen and Feldman, in r²SCAN without spin, by our plane-wave PAW DFT code. That relaxed the atoms of cells 1 and 2 again, and found the force constants by perturbation theory, at 500 eV and Γ with the levels smeared by 0.2 eV. They were interpolated to 4×4×4 wavevectors, and the theory's delta function was given a standard deviation of 0.55 to 0.58 meV. The structure is frozen at every temperature. Anharmonicity and the long free paths of sound waves are left out.", "known_error": "It failed our check on 17 totals from laboratories, with a root-mean-square error of the logarithm of 44%, against 42% for a guess from one resistivity for all. Without one paper's three Fe–Sn films, whose values are indirect, those are 27 and 39%. By a split made afterwards, the seven non-magnetic ones, all bulk glasses of Zr or Pd, give 9 and 15%, but are too few to judge by. The electrons' part has the resistivity's error. In five non-magnetic glasses the vibrations' part was 0.4 to 0.8 of what the measured total leaves after the Wiedemann–Franz law. Only room temperature was compared.", "cautions": ["Some of these results are doubtful; see the notes after them."], "total_at_300_k_w_per_m_k": 5.69, "electrons_part_at_300_k_w_per_m_k": 5.26, "their_lorenz_number_v2_per_k2": 2.49e-08, "vibrations_part_at_300_k_w_per_m_k": 0.43, "total_by_temperature_w_per_m_k": {"100 K": 2.06, "150 K": 2.98, "200 K": 3.87, "250 K": 4.77, "300 K": 5.69, "400 K": 7.54, "500 K": 9.43, "600 K": 11.3}, "notes_on_the_results": {"cautions": ["In cell 1, some interpolated modes away from Γ are imaginary, and are left out."]}}, "thermopower": {"method": "The same Kubo–Greenwood sums, in r²SCAN without spin, by our plane-wave PAW DFT code.", "known_error": "It isn't converged in the mesh or the broadening, and halving or doubling that flipped its sign in about a third of 270 alloys. In three papers' nine glasses, eight of them based on Ca or Ga, its sign was right, and its root-mean-square error was 4 µV/K, against 6 for guessing zero. It didn't follow their changes with composition.", "at_300_k_microvolt_per_k": 2.0, "its_standard_error_over_the_cells": 2.0, "at_other_broadenings_microvolt_per_k": {"0.05 eV": 4.8, "0.2 eV": 0.9}}, "density_of_states": {"method": "Our sums over the same levels, in r²SCAN without spin, by our plane-wave PAW DFT code, each broadened by exp(−x²/s²) with s = 0.15 eV, and counting both spins.", "known_error": "It wasn't checked against measurements. A measured Sommerfeld coefficient is larger than the bare one, by the electrons' coupling to vibrations and spins.", "at_the_fermi_level_per_ev_and_atom": 0.41, "bare_sommerfeld_coefficient_mj_per_k2_and_mole_of_atoms": 0.97, "by_depth_below_the_fermi_level_per_ev_and_atom": {"0.5 eV": 0.7, "1 eV": 1.56, "1.5 eV": 1.72, "2 eV": 1.4, "2.5 eV": 1.29, "3 eV": 1.23, "3.5 eV": 1.19, "4 eV": 1.18, "4.5 eV": 1.16, "5 eV": 1.11, "5.5 eV": 1.1, "6 eV": 0.97, "6.5 eV": 0.67, "7 eV": 0.49, "7.5 eV": 0.31, "8 eV": 0.13}}, "thermodynamics": {"method": "Our harmonic sums over the modes of cells 1 and 2, in r²SCAN without spin, by our plane-wave PAW DFT code, at constant volume and with no part for electrons or spins.", "known_error": "They weren't checked against measurements. They leave out anharmonicity, expansion, the glass transition and the configurational entropy.", "heat_capacity_j_per_g_k": {"100 K": 0.153, "150 K": 0.193, "200 K": 0.217, "250 K": 0.232, "300 K": 0.242, "400 K": 0.254, "500 K": 0.261, "600 K": 0.265}, "vibrational_entropy_at_300_k_j_per_k_and_mole_of_atoms": 32.8, "zero_point_energy_mev_per_atom": 40.8}, "run_times": ["r²SCAN ground state and Kubo–Greenwood sums in our DFT code, 6 runs (100 atoms): 195 to 248 s each on 16 vCPUs (AMD EPYC).", "r²SCAN relaxation, perturbation theory and Allen–Feldman sums in our DFT code, 2 runs (100 atoms): 693 to 744 s each on 16 vCPUs (AMD EPYC)."]}